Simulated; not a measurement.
{"series": "Scattering at the faces of W (bcc), with a thin quenched layer of WO3", "what_changes": "the face", "about": "These values are gathered from the members' own records, and the series may have further members that aren't given here. A pair of members is compared in the methods that have both. The methods disagree on it if two put it in opposite orders, each by more than any stated margin, and it's otherwise too close to tell if one is within that margin. Signs are counted likewise. A percentage is null where the mean size is within the margin. Agreement between methods doesn't show that they're right.", "quantities": [{"quantity": "drift_lost", "methods_and_checks": ["Plane-wave PAW DFT in the DFT code gave the probabilities with which the face reflects each Bloch state at the Fermi level of a half-infinite crystal into each other one. Boltzmann's equation then gave what that costs a current along the face, with the crystal's own band velocities and one mean free path for all states. Nothing is fitted. Structures were relaxed in r²SCAN (with rVV10 under a sheet), in cells about 1 nm wide, but for steps and ordered layers. A learned potential first relaxed any defects and roughness, and annealed or melted any cover that was laid at random, which may have ordered. All methods share those structures. Faces and their endings were chosen by their geometry, and not by their energies. drift_lost is 0 for a face that keeps every electron's velocity along it, and 1 for a diffuse one, and it passes 1 where electrons are turned back. One minus it is the specularity that gives a thick film the same resistivity under Fuchs' boundary condition on this crystal's own Fermi surface. That isn't the one that the free-electron formula would fit, nor the share that keeps its wavevector. The added resistivity times the thickness is for one such face on a film that is much thicker than the mean free path, and doesn't depend on that path. Both are means over the current's directions in the face, unless one is named. A point defect's cross-section is the rise in drift_lost over the flat bare face's, times the area for each defect. The atoms are frozen. Left out are roughness on scales beyond the cell, any conduction by surface states or by a covering layer itself, collisions while an electron lingers at the face, and a thin film's own quantised bands. This method missed its lab check. The main method differed from 14 measured rises in resistivity of thin single-crystal films, of 6 elemental metals, by a factor of 1.8 on average (all too low), with a guessed roughness or cover and the other face diffuse. In the one magnet it was over fourfold too low. It differed from 12 measured effects of covering or roughening a face by a factor of 2.0 on average, and on differences between one metal's covers did hardly better than predicting none. Nearly all of those measurements are from one laboratory. No compound has a firm check. Earlier calculations of scattering at faces missed too. For adsorbates in eight small cells, a cutoff of 570 eV, a thicker slab and a denser self-consistent mesh each moved drift_lost by at most 1.5%, four times the summed k-points by at most 3% (but one bare face's by 7%), and a deeper and finer relaxation by at most 6%. Cells 1.5 times as wide moved it by at most 3% for four rough faces and by +13% for an oxidised one, and raised four lone adsorbates' cross-sections by 0 to 23%. A smearing of 0.2 eV can itself change a face's reflections. Quantum wave packets, in tight-binding models fitted to DFT, were run on wide unrelaxed films 4 to 10 nm thick, with a lifetime of 15 fs. Their rise over the bulk's resistivity was the following multiple of this model's for the same finite film: 1.07 to 1.4 for rough Cu(111) and Cu(100), 1.4 to 1.6 for rough Rh(111), 1.6 to 2.4 for rough Mo(100), 0.8 to 0.9 for flat Cu(111), 1.2 to 1.3 for flat Rh(111), and 1.6 to 1.9 for flat Mo(100). On flat Cu(100) they gave a rise of 2 to 4%, where this model gives under 0.5%."], "members": [{"member": "W(110)", "r²SCAN": 0.654, "PBEsol": 0.676, "LAK": 0.682, "PBEsol+SOC": 0.683}, {"member": "W(100)", "note": "In this cell the flat bare face is reconstructed, with its outermost atoms 0.27 Å rms off the crystal's period. It may differ in another cell or when warm. Its two samples' drift_lost differs by 0.06. Its own record has a further doubt.", "r²SCAN": 0.785, "PBEsol": 0.792, "LAK": 0.818, "PBEsol+SOC": 0.74}], "agreement": {"margin": 0.02, "all methods": {"on_each_member's_sign": {"agree": 2, "disagree": 0}, "on_each_pair's_order": {"agree": 1, "disagree": 0}}, "PBEsol against r²SCAN": {"on_each_member's_sign": {"agree": 2, "disagree": 0}, "on_each_pair's_order": {"agree": 1, "disagree": 0}, "mean_difference": 0.0145, "mean_absolute_difference_as_percent_of_the_mean_size": 2.0, "mean_absolute_difference_in_changes_between_members_as_percent_of_their_mean_size": 11.5}, "LAK against r²SCAN": {"on_each_member's_sign": {"agree": 2, "disagree": 0}, "on_each_pair's_order": {"agree": 1, "disagree": 0}, "mean_difference": 0.0305, "mean_absolute_difference_as_percent_of_the_mean_size": 4.2, "mean_absolute_difference_in_changes_between_members_as_percent_of_their_mean_size": 3.8}, "PBEsol+SOC against r²SCAN": {"on_each_member's_sign": {"agree": 2, "disagree": 0}, "on_each_pair's_order": {"agree": 1, "disagree": 0}, "mean_difference": -0.008, "mean_absolute_difference_as_percent_of_the_mean_size": 5.1, "mean_absolute_difference_in_changes_between_members_as_percent_of_their_mean_size": 56.5}}}, {"quantity": "one face's added resistivity times the film's thickness, in µΩ cm nm", "methods_and_checks": ["Plane-wave PAW DFT in the DFT code gave the probabilities with which the face reflects each Bloch state at the Fermi level of a half-infinite crystal into each other one. Boltzmann's equation then gave what that costs a current along the face, with the crystal's own band velocities and one mean free path for all states. Nothing is fitted. Structures were relaxed in r²SCAN (with rVV10 under a sheet), in cells about 1 nm wide, but for steps and ordered layers. A learned potential first relaxed any defects and roughness, and annealed or melted any cover that was laid at random, which may have ordered. All methods share those structures. Faces and their endings were chosen by their geometry, and not by their energies. drift_lost is 0 for a face that keeps every electron's velocity along it, and 1 for a diffuse one, and it passes 1 where electrons are turned back. One minus it is the specularity that gives a thick film the same resistivity under Fuchs' boundary condition on this crystal's own Fermi surface. That isn't the one that the free-electron formula would fit, nor the share that keeps its wavevector. The added resistivity times the thickness is for one such face on a film that is much thicker than the mean free path, and doesn't depend on that path. Both are means over the current's directions in the face, unless one is named. A point defect's cross-section is the rise in drift_lost over the flat bare face's, times the area for each defect. The atoms are frozen. Left out are roughness on scales beyond the cell, any conduction by surface states or by a covering layer itself, collisions while an electron lingers at the face, and a thin film's own quantised bands. This method missed its lab check. The main method differed from 14 measured rises in resistivity of thin single-crystal films, of 6 elemental metals, by a factor of 1.8 on average (all too low), with a guessed roughness or cover and the other face diffuse. In the one magnet it was over fourfold too low. It differed from 12 measured effects of covering or roughening a face by a factor of 2.0 on average, and on differences between one metal's covers did hardly better than predicting none. Nearly all of those measurements are from one laboratory. No compound has a firm check. Earlier calculations of scattering at faces missed too. For adsorbates in eight small cells, a cutoff of 570 eV, a thicker slab and a denser self-consistent mesh each moved drift_lost by at most 1.5%, four times the summed k-points by at most 3% (but one bare face's by 7%), and a deeper and finer relaxation by at most 6%. Cells 1.5 times as wide moved it by at most 3% for four rough faces and by +13% for an oxidised one, and raised four lone adsorbates' cross-sections by 0 to 23%. A smearing of 0.2 eV can itself change a face's reflections. Quantum wave packets, in tight-binding models fitted to DFT, were run on wide unrelaxed films 4 to 10 nm thick, with a lifetime of 15 fs. Their rise over the bulk's resistivity was the following multiple of this model's for the same finite film: 1.07 to 1.4 for rough Cu(111) and Cu(100), 1.4 to 1.6 for rough Rh(111), 1.6 to 2.4 for rough Mo(100), 0.8 to 0.9 for flat Cu(111), 1.2 to 1.3 for flat Rh(111), and 1.6 to 1.9 for flat Mo(100). On flat Cu(100) they gave a rise of 2 to 4%, where this model gives under 0.5%."], "members": [{"member": "W(110)", "r²SCAN": 9.51, "PBEsol": 9.07, "LAK": 11.13, "PBEsol+SOC": 10.76}, {"member": "W(100)", "note": "In this cell the flat bare face is reconstructed, with its outermost atoms 0.27 Å rms off the crystal's period. It may differ in another cell or when warm. Its two samples' drift_lost differs by 0.06. Its own record has a further doubt.", "r²SCAN": 15.27, "PBEsol": 13.7, "LAK": 18.75, "PBEsol+SOC": 14.94}], "agreement": {"margin": 0.3, "all methods": {"on_each_member's_sign": {"agree": 2, "disagree": 0}, "on_each_pair's_order": {"agree": 1, "disagree": 0}}, "PBEsol against r²SCAN": {"on_each_member's_sign": {"agree": 2, "disagree": 0}, "on_each_pair's_order": {"agree": 1, "disagree": 0}, "mean_difference": -1.0, "mean_absolute_difference_as_percent_of_the_mean_size": 8.1, "mean_absolute_difference_in_changes_between_members_as_percent_of_their_mean_size": 19.6}, "LAK against r²SCAN": {"on_each_member's_sign": {"agree": 2, "disagree": 0}, "on_each_pair's_order": {"agree": 1, "disagree": 0}, "mean_difference": 2.55, "mean_absolute_difference_as_percent_of_the_mean_size": 20.6, "mean_absolute_difference_in_changes_between_members_as_percent_of_their_mean_size": 32.3}, "PBEsol+SOC against r²SCAN": {"on_each_member's_sign": {"agree": 2, "disagree": 0}, "on_each_pair's_order": {"agree": 1, "disagree": 0}, "mean_difference": 0.46, "mean_absolute_difference_as_percent_of_the_mean_size": 6.4, "mean_absolute_difference_in_changes_between_members_as_percent_of_their_mean_size": 27.4}}}]}